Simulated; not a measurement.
{"formula": "CeNiBr6", "space_group": "P-31m", "property": "relaxed structure and formation energy", "method": {"name": "r²SCAN+U+rVV10 (U = 2.4 eV on Ni)", "program": "dft", "known_error": "On oxides and halides with a U in our tests, it missed measured formation enthalpies by 0.03 eV per atom and volumes by 2% on average."}, "notes": ["A learned potential took the relaxation's first steps, and DFT finished it. No distortion of lower symmetry was looked for, except any that an order of spins or orbitals brings, so the crystal may be unstable against one.", "The hull is built from a list of measured and predicted phases of these elements, in the same method. Most of those were relaxed by a learned potential and then loosely by DFT, which in a few left the potential's cell as it was.", "The energies of the metals with a U, and of O₂, F₂ and Cl₂, each have a shift that is fitted to measured formation enthalpies.", "The formation energy is relative to fcc Ce, Ni's fitted energy and solid Br₂.", "Our list of phases has no other structure of this formula, so none was compared.", "r²SCAN leaves the 4f electron of trivalent Ce at the Fermi level, which can make an insulator a metal. A partly filled 4f shell has several states in r²SCAN, and a calculation can end in one that is up to 0.1 eV per atom above the lowest.", "Its gap is called direct or indirect in the zone of the magnetic cell, which is twice as large as the crystal's primitive cell and folds its bands.", "In our tests on five chlorides and bromides, the gap in r²SCAN with a U was up to 1.5 eV too narrow.", "r²SCAN+U+rVV10 can choose the wrong magnetic order, or give one to a crystal that really has none."], "caution": "Some of these results are doubtful; see the notes after them.", "structure": {"cell": {"a": 6.616, "c": 6.618}, "sites": [["Ce", "1a", 0, 0, 0], ["Ni", "1b", 0, 0, 0.5], ["Br", "6k", 0.318, 0, 0.2746]], "relaxed_in": "r²SCAN+U+rVV10 (U = 2.4 eV on Ni)", "before_relaxation": {"source": "a calculated one from the Alexandria database", "space_group": "P-31m", "cell": {"a": 7.309, "c": 6.621}, "sites": [["Ce", "1a", 0, 0, 0], ["Ni", "1b", 0, 0, 0.5], ["Br", "6k", 0.2881, 0, 0.2788]]}}, "values": {"formation_energy_eV_per_atom": -1.286, "energy_above_hull_meV_per_atom": 60, "band_gap_eV": 1.14, "gap_is_direct": true, "least_direct_gap_eV": 1.14, "density_g_per_cm3": 4.49, "volume_Å3_per_atom": 31.36, "magnetic_order": "antiferromagnetic", "kind_of_order_is_decided_in_this_method": true, "net_moment_μB_per_formula_unit": 0.0, "dimensions_of_bonding": 1, "is_polar": false, "nearest_neighbours_Å": {"Ni–Br": 2.58, "Ce–Br": 2.78}, "neighbours": {"Ce": "6 Br at 2.78 Å and 2 Ni at 3.31 Å [CeBr₆ octahedron, angles 82 to 98°]", "Ni": "6 Br at 2.58 Å and 2 Ce at 3.31 Å [NiBr₆ octahedron]", "Br": "1 Ni at 2.58 Å and 1 Ce at 2.78 Å"}, "lowest_mixture_of_other_formulas": [{"formula": "CeBr4", "space_group": "I4_1/a", "share_of_atoms": 0.625, "formation_energy_eV_per_atom": -1.754, "structure_is_by_analogy": true}, {"formula": "NiBr2", "space_group": "R-3m", "share_of_atoms": 0.375, "formation_energy_eV_per_atom": -0.666, "structure_is_from": "the Materials Project"}], "energy_above_that_mixture_meV_per_atom": 60}, "notes_on_the_results": {"notes": ["The lowest orders that were compared lie within 1 meV per magnetic atom of each other, so in this method the crystal would order only below about 10 K, if at all, unless other pairs of spins couple more strongly.", "Through its 6 Br, Ce shares faces with 2 Ni. Through its 6 Br, Ni shares faces with 2 Ce.", "The strongest bonds, judged by their lengths, form chains, and the shortest contact between those is Br–Br at 3.83 Å.", "Occupations of the d shells' natural orbitals, out of 1 for each spin, with U = 2.4 eV on Ni: Ni, majority 1.00 × 4, 0.99 and minority 1.00 × 2, 0.98, 0.21, 0.20.", "Its Ce comes out tetravalent, with no moment, which is doubtful in a compound without N, O, F or Cl: in our tests Ce was trivalent in all 30 such compounds that had a gap and a measured structure, though most of their formulas ask for that. So the real crystal, if it exists, may have moments on Ce, and then a narrower gap or none, whatever the method's usual error."]}, "run_times": {"relaxation_and_ground_state": ["The learned potential PET-OMat, first guess at the structure, which DFT may not use (8 atoms): 9 s on 4 vCPUs (AMD EPYC).", "r²SCAN+U+rVV10 single point, 6 runs: from 32 s (8 atoms, 4×4×4 k-mesh, light settings) to 88 s (8 atoms, 4×4×4 k-mesh, spin-polarised, light settings) on 4 vCPUs (Intel Xeon), summing to 6.1 min.", "r²SCAN+U+rVV10 single point, 5 runs (16 atoms, spin-polarised, light settings): from 21 s to 81 s (both of those: 48 k-points) on 16 vCPUs (Intel Xeon), summing to 3.6 min.", "r²SCAN+U+rVV10 relaxation, 4 runs (spin-polarised): from 29 s (8 atoms, 4×4×4 k-mesh, 2 steps) to 2.2 min (16 atoms, 96 k-points, 2 steps) on 16 vCPUs (Intel Xeon), summing to 5.1 min.", "r²SCAN+U+rVV10 single point with band energies, 2 runs (16 atoms, 96 k-points, spin-polarised): 88 s (bands at 15 k-points) and 1.7 min (bands at 76 k-points) on 16 vCPUs (Intel Xeon).", "Together these used 3.6 vCPU-hours."]}}